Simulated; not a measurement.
{"series": "A free film of tetragonal (P4₂/nmc) ZrO2 with (101) faces, 6 layers of cations thick, at its crystal's own lattice, bare, doped with 1 × (2 Y for Zr and 1 O vacancy) in the cell", "what_changes": "the cell, in which a larger one dilutes the dopants", "about": "These values are gathered from the members' own records, and the series may have further members that aren't given here. A pair of members is compared in the methods that have both. The methods disagree on it if two put it in opposite orders, each by more than any stated margin, and it's otherwise too close to tell if one is within that margin. Signs are counted likewise. A percentage is null where the mean size is within the margin. Agreement between methods doesn't show that they're right.", "quantities": [{"quantity": "the segregation energy from the middle to the top layer, in eV for each atom of the first-named dopant", "methods_and_checks": ["Single points, in VASP unless another code is named, on r²SCAN+rVV10 structures that the learned potential PET-MAD searched, at 0 K with static nuclei. One-shot HSE06 is HSE06's energy and levels on r²SCAN+rVV10's orbitals, without self-consistency. Each member is in the lowest form that was found to keep its phase and its dopants' depth, and their sites in those needn't be alike. r²SCAN+rVV10's segregation energies, against 4 estimated from annealed surfaces (Y in ZrO2 and Al2O3, Ca in MgO and Mg in Al2O3): 143% off on average (our mark is 50%), and 3 are too large in size; 4 of 4 have the right sign. This missed our marks. Their trends across dopants, and the solution energies, are unchecked. A search with twice the effort, from another seed, found a lower form, by over 0.05 eV a cell, in 3 of 35 of the dopants' depths that keep their phase. The largest gain was 1.05 eV a cell, or 70% of their mean solution energy."], "members": [{"member": "1×1", "note": "Its record lists doubts.", "r²SCAN+rVV10": -0.543, "r²SCAN": -0.528, "PBEsol": -0.463, "LDA": -0.462, "one-shot HSE06": -0.528}, {"member": "1×2", "r²SCAN+rVV10": -0.88, "r²SCAN": -0.854, "PBEsol": -0.772, "LDA": -0.796, "one-shot HSE06": -0.849}], "agreement": {"margin": 0.03, "all methods": {"on_each_member's_sign": {"agree": 2, "disagree": 0}, "on_each_pair's_order": {"agree": 1, "disagree": 0}}, "r²SCAN against r²SCAN+rVV10": {"on_each_member's_sign": {"agree": 2, "disagree": 0}, "on_each_pair's_order": {"agree": 1, "disagree": 0}, "mean_difference": 0.0205, "mean_absolute_difference_as_percent_of_the_mean_size": 2.9, "mean_absolute_difference_in_changes_between_members_as_percent_of_their_mean_size": 3.3}, "PBEsol against r²SCAN+rVV10": {"on_each_member's_sign": {"agree": 2, "disagree": 0}, "on_each_pair's_order": {"agree": 1, "disagree": 0}, "mean_difference": 0.094, "mean_absolute_difference_as_percent_of_the_mean_size": 13.2, "mean_absolute_difference_in_changes_between_members_as_percent_of_their_mean_size": 8.3}, "LDA against r²SCAN+rVV10": {"on_each_member's_sign": {"agree": 2, "disagree": 0}, "on_each_pair's_order": {"agree": 1, "disagree": 0}, "mean_difference": 0.0825, "mean_absolute_difference_as_percent_of_the_mean_size": 11.6, "mean_absolute_difference_in_changes_between_members_as_percent_of_their_mean_size": 0.9}, "one-shot HSE06 against r²SCAN+rVV10": {"on_each_member's_sign": {"agree": 2, "disagree": 0}, "on_each_pair's_order": {"agree": 1, "disagree": 0}, "mean_difference": 0.023, "mean_absolute_difference_as_percent_of_the_mean_size": 3.2, "mean_absolute_difference_in_changes_between_members_as_percent_of_their_mean_size": 4.7}}}, {"quantity": "the segregation energy from the middle to the second layer, in eV for each atom of the first-named dopant", "methods_and_checks": ["Single points, in VASP unless another code is named, on r²SCAN+rVV10 structures that the learned potential PET-MAD searched, at 0 K with static nuclei. One-shot HSE06 is HSE06's energy and levels on r²SCAN+rVV10's orbitals, without self-consistency. Each member is in the lowest form that was found to keep its phase and its dopants' depth, and their sites in those needn't be alike. r²SCAN+rVV10's segregation energies, against 4 estimated from annealed surfaces (Y in ZrO2 and Al2O3, Ca in MgO and Mg in Al2O3): 143% off on average (our mark is 50%), and 3 are too large in size; 4 of 4 have the right sign. This missed our marks. Their trends across dopants, and the solution energies, are unchecked. A search with twice the effort, from another seed, found a lower form, by over 0.05 eV a cell, in 3 of 35 of the dopants' depths that keep their phase. The largest gain was 1.05 eV a cell, or 70% of their mean solution energy."], "members": [{"member": "1×1", "note": "Its record lists doubts.", "r²SCAN+rVV10": -0.441, "r²SCAN": -0.44, "PBEsol": -0.404, "LDA": -0.405, "one-shot HSE06": -0.437}, {"member": "1×2", "r²SCAN+rVV10": -0.605, "r²SCAN": -0.582, "PBEsol": -0.564, "LDA": -0.634, "one-shot HSE06": -0.579}], "agreement": {"margin": 0.03, "all methods": {"on_each_member's_sign": {"agree": 2, "disagree": 0}, "on_each_pair's_order": {"agree": 1, "disagree": 0}}, "r²SCAN against r²SCAN+rVV10": {"on_each_member's_sign": {"agree": 2, "disagree": 0}, "on_each_pair's_order": {"agree": 1, "disagree": 0}, "mean_difference": 0.012, "mean_absolute_difference_as_percent_of_the_mean_size": 2.3, "mean_absolute_difference_in_changes_between_members_as_percent_of_their_mean_size": 13.4}, "PBEsol against r²SCAN+rVV10": {"on_each_member's_sign": {"agree": 2, "disagree": 0}, "on_each_pair's_order": {"agree": 1, "disagree": 0}, "mean_difference": 0.039, "mean_absolute_difference_as_percent_of_the_mean_size": 7.5, "mean_absolute_difference_in_changes_between_members_as_percent_of_their_mean_size": 2.4}, "LDA against r²SCAN+rVV10": {"on_each_member's_sign": {"agree": 2, "disagree": 0}, "on_each_pair's_order": {"agree": 1, "disagree": 0}, "mean_difference": 0.0035, "mean_absolute_difference_as_percent_of_the_mean_size": 6.2, "mean_absolute_difference_in_changes_between_members_as_percent_of_their_mean_size": 39.6}, "one-shot HSE06 against r²SCAN+rVV10": {"on_each_member's_sign": {"agree": 2, "disagree": 0}, "on_each_pair's_order": {"agree": 1, "disagree": 0}, "mean_difference": 0.015, "mean_absolute_difference_as_percent_of_the_mean_size": 2.9, "mean_absolute_difference_in_changes_between_members_as_percent_of_their_mean_size": 13.4}}}, {"quantity": "the segregation energy from the second to the top layer, in eV for each atom of the first-named dopant", "methods_and_checks": ["Single points, in VASP unless another code is named, on r²SCAN+rVV10 structures that the learned potential PET-MAD searched, at 0 K with static nuclei. One-shot HSE06 is HSE06's energy and levels on r²SCAN+rVV10's orbitals, without self-consistency. Each member is in the lowest form that was found to keep its phase and its dopants' depth, and their sites in those needn't be alike. r²SCAN+rVV10's segregation energies, against 4 estimated from annealed surfaces (Y in ZrO2 and Al2O3, Ca in MgO and Mg in Al2O3): 143% off on average (our mark is 50%), and 3 are too large in size; 4 of 4 have the right sign. This missed our marks. Their trends across dopants, and the solution energies, are unchecked. A search with twice the effort, from another seed, found a lower form, by over 0.05 eV a cell, in 3 of 35 of the dopants' depths that keep their phase. The largest gain was 1.05 eV a cell, or 70% of their mean solution energy."], "members": [{"member": "1×1", "note": "Its record lists doubts.", "r²SCAN+rVV10": -0.102, "r²SCAN": -0.088, "PBEsol": -0.06, "LDA": -0.057, "one-shot HSE06": -0.091}, {"member": "1×2", "r²SCAN+rVV10": -0.276, "r²SCAN": -0.272, "PBEsol": -0.208, "LDA": -0.163, "one-shot HSE06": -0.27}], "agreement": {"margin": 0.03, "all methods": {"on_each_member's_sign": {"agree": 2, "disagree": 0}, "on_each_pair's_order": {"agree": 1, "disagree": 0}}, "r²SCAN against r²SCAN+rVV10": {"on_each_member's_sign": {"agree": 2, "disagree": 0}, "on_each_pair's_order": {"agree": 1, "disagree": 0}, "mean_difference": 0.009, "mean_absolute_difference_as_percent_of_the_mean_size": 4.8, "mean_absolute_difference_in_changes_between_members_as_percent_of_their_mean_size": 5.7}, "PBEsol against r²SCAN+rVV10": {"on_each_member's_sign": {"agree": 2, "disagree": 0}, "on_each_pair's_order": {"agree": 1, "disagree": 0}, "mean_difference": 0.055, "mean_absolute_difference_as_percent_of_the_mean_size": 29.1, "mean_absolute_difference_in_changes_between_members_as_percent_of_their_mean_size": 14.9}, "LDA against r²SCAN+rVV10": {"on_each_member's_sign": {"agree": 2, "disagree": 0}, "on_each_pair's_order": {"agree": 1, "disagree": 0}, "mean_difference": 0.079, "mean_absolute_difference_as_percent_of_the_mean_size": 41.8, "mean_absolute_difference_in_changes_between_members_as_percent_of_their_mean_size": 39.1}, "one-shot HSE06 against r²SCAN+rVV10": {"on_each_member's_sign": {"agree": 2, "disagree": 0}, "on_each_pair's_order": {"agree": 1, "disagree": 0}, "mean_difference": 0.0085, "mean_absolute_difference_as_percent_of_the_mean_size": 4.5, "mean_absolute_difference_in_changes_between_members_as_percent_of_their_mean_size": 2.9}}}, {"quantity": "the solution energy in the middle, against the dopants' and the host's own compounds, in eV for each atom of the first-named dopant", "methods_and_checks": ["Single points, in VASP unless another code is named, on r²SCAN+rVV10 structures that the learned potential PET-MAD searched, at 0 K with static nuclei. One-shot HSE06 is HSE06's energy and levels on r²SCAN+rVV10's orbitals, without self-consistency. Each member is in the lowest form that was found to keep its phase and its dopants' depth, and their sites in those needn't be alike. r²SCAN+rVV10's segregation energies, against 4 estimated from annealed surfaces (Y in ZrO2 and Al2O3, Ca in MgO and Mg in Al2O3): 143% off on average (our mark is 50%), and 3 are too large in size; 4 of 4 have the right sign. This missed our marks. Their trends across dopants, and the solution energies, are unchecked. A search with twice the effort, from another seed, found a lower form, by over 0.05 eV a cell, in 3 of 35 of the dopants' depths that keep their phase. The largest gain was 1.05 eV a cell, or 70% of their mean solution energy."], "members": [{"member": "1×1", "note": "Its record lists doubts.", "r²SCAN+rVV10": -0.106, "r²SCAN": -0.124, "PBEsol": -0.169, "LDA": -0.178, "one-shot HSE06": -0.179}, {"member": "1×2", "r²SCAN+rVV10": 0.045, "r²SCAN": 0.017, "PBEsol": -0.001, "LDA": 0.045, "one-shot HSE06": -0.012}], "agreement": {"margin": 0.03, "all methods": {"on_each_member's_sign": {"agree": 1, "disagree": 0, "too_close_to_tell": 1}, "on_each_pair's_order": {"agree": 1, "disagree": 0}}, "r²SCAN against r²SCAN+rVV10": {"on_each_member's_sign": {"agree": 1, "disagree": 0, "too_close_to_tell": 1}, "on_each_pair's_order": {"agree": 1, "disagree": 0}, "mean_difference": -0.023, "mean_absolute_difference_as_percent_of_the_mean_size": 30.5, "mean_absolute_difference_in_changes_between_members_as_percent_of_their_mean_size": 6.6}, "PBEsol against r²SCAN+rVV10": {"on_each_member's_sign": {"agree": 1, "disagree": 0, "too_close_to_tell": 1}, "on_each_pair's_order": {"agree": 1, "disagree": 0}, "mean_difference": -0.0545, "mean_absolute_difference_as_percent_of_the_mean_size": 72.2, "mean_absolute_difference_in_changes_between_members_as_percent_of_their_mean_size": 11.3}, "LDA against r²SCAN+rVV10": {"on_each_member's_sign": {"agree": 2, "disagree": 0}, "on_each_pair's_order": {"agree": 1, "disagree": 0}, "mean_difference": -0.036, "mean_absolute_difference_as_percent_of_the_mean_size": 47.7, "mean_absolute_difference_in_changes_between_members_as_percent_of_their_mean_size": 47.7}, "one-shot HSE06 against r²SCAN+rVV10": {"on_each_member's_sign": {"agree": 1, "disagree": 0, "too_close_to_tell": 1}, "on_each_pair's_order": {"agree": 1, "disagree": 0}, "mean_difference": -0.065, "mean_absolute_difference_as_percent_of_the_mean_size": 86.1, "mean_absolute_difference_in_changes_between_members_as_percent_of_their_mean_size": 10.6}}}, {"quantity": "the solution energy in the top layer, against the dopants' and the host's own compounds, in eV for each atom of the first-named dopant", "methods_and_checks": ["Single points, in VASP unless another code is named, on r²SCAN+rVV10 structures that the learned potential PET-MAD searched, at 0 K with static nuclei. One-shot HSE06 is HSE06's energy and levels on r²SCAN+rVV10's orbitals, without self-consistency. Each member is in the lowest form that was found to keep its phase and its dopants' depth, and their sites in those needn't be alike. r²SCAN+rVV10's segregation energies, against 4 estimated from annealed surfaces (Y in ZrO2 and Al2O3, Ca in MgO and Mg in Al2O3): 143% off on average (our mark is 50%), and 3 are too large in size; 4 of 4 have the right sign. This missed our marks. Their trends across dopants, and the solution energies, are unchecked. A search with twice the effort, from another seed, found a lower form, by over 0.05 eV a cell, in 3 of 35 of the dopants' depths that keep their phase. The largest gain was 1.05 eV a cell, or 70% of their mean solution energy."], "members": [{"member": "1×1", "note": "Its record lists doubts.", "r²SCAN+rVV10": -0.649, "r²SCAN": -0.652, "PBEsol": -0.632, "LDA": -0.64, "one-shot HSE06": -0.707}, {"member": "1×2", "r²SCAN+rVV10": -0.835, "r²SCAN": -0.837, "PBEsol": -0.773, "LDA": -0.751, "one-shot HSE06": -0.861}], "agreement": {"margin": 0.03, "all methods": {"on_each_member's_sign": {"agree": 2, "disagree": 0}, "on_each_pair's_order": {"agree": 1, "disagree": 0}}, "r²SCAN against r²SCAN+rVV10": {"on_each_member's_sign": {"agree": 2, "disagree": 0}, "on_each_pair's_order": {"agree": 1, "disagree": 0}, "mean_difference": -0.0025, "mean_absolute_difference_as_percent_of_the_mean_size": 0.3, "mean_absolute_difference_in_changes_between_members_as_percent_of_their_mean_size": 0.5}, "PBEsol against r²SCAN+rVV10": {"on_each_member's_sign": {"agree": 2, "disagree": 0}, "on_each_pair's_order": {"agree": 1, "disagree": 0}, "mean_difference": 0.0395, "mean_absolute_difference_as_percent_of_the_mean_size": 5.3, "mean_absolute_difference_in_changes_between_members_as_percent_of_their_mean_size": 24.2}, "LDA against r²SCAN+rVV10": {"on_each_member's_sign": {"agree": 2, "disagree": 0}, "on_each_pair's_order": {"agree": 1, "disagree": 0}, "mean_difference": 0.0465, "mean_absolute_difference_as_percent_of_the_mean_size": 6.3, "mean_absolute_difference_in_changes_between_members_as_percent_of_their_mean_size": 40.3}, "one-shot HSE06 against r²SCAN+rVV10": {"on_each_member's_sign": {"agree": 2, "disagree": 0}, "on_each_pair's_order": {"agree": 1, "disagree": 0}, "mean_difference": -0.042, "mean_absolute_difference_as_percent_of_the_mean_size": 5.7, "mean_absolute_difference_in_changes_between_members_as_percent_of_their_mean_size": 17.2}}}, {"quantity": "the change in the top's vacuum level over the bottom's, with the dopants in the top layer, in eV", "methods_and_checks": ["Single points, in VASP unless another code is named, on r²SCAN+rVV10 structures that the learned potential PET-MAD searched, at 0 K with static nuclei. One-shot HSE06 is HSE06's energy and levels on r²SCAN+rVV10's orbitals, without self-consistency. Each member is in the lowest form that was found to keep its phase and its dopants' depth, and their sites in those needn't be alike. It hasn't been checked against measurements. A search with twice the effort, from another seed, found a lower form, by over 0.05 eV a cell, in 3 of 35 of the dopants' depths that keep their phase. The largest gain was 1.05 eV a cell, or 70% of their mean solution energy. A doped film often has several nearly tied forms, and which is lowest can change the vacuum's step by 1 eV, or as much as its whole size."], "members": [{"member": "1×1", "note": "Its record lists doubts.", "r²SCAN+rVV10": -0.49, "r²SCAN": -0.49, "PBEsol": -0.49, "LDA": -0.49}, {"member": "1×2", "r²SCAN+rVV10": -0.4, "r²SCAN": -0.4, "PBEsol": -0.38, "LDA": -0.38}], "agreement": {"margin": 0.05, "all methods": {"on_each_member's_sign": {"agree": 2, "disagree": 0}, "on_each_pair's_order": {"agree": 1, "disagree": 0}}, "r²SCAN against r²SCAN+rVV10": {"on_each_member's_sign": {"agree": 2, "disagree": 0}, "on_each_pair's_order": {"agree": 1, "disagree": 0}, "mean_difference": 0.0, "mean_absolute_difference_as_percent_of_the_mean_size": 0.0, "mean_absolute_difference_in_changes_between_members_as_percent_of_their_mean_size": 0.0}, "PBEsol against r²SCAN+rVV10": {"on_each_member's_sign": {"agree": 2, "disagree": 0}, "on_each_pair's_order": {"agree": 1, "disagree": 0}, "mean_difference": 0.01, "mean_absolute_difference_as_percent_of_the_mean_size": 2.2, "mean_absolute_difference_in_changes_between_members_as_percent_of_their_mean_size": 22.2}, "LDA against r²SCAN+rVV10": {"on_each_member's_sign": {"agree": 2, "disagree": 0}, "on_each_pair's_order": {"agree": 1, "disagree": 0}, "mean_difference": 0.01, "mean_absolute_difference_as_percent_of_the_mean_size": 2.2, "mean_absolute_difference_in_changes_between_members_as_percent_of_their_mean_size": 22.2}}}]}